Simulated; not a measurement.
{"formula": "BaAg2ZnIn", "space_group": "Imm2", "property": "optical response and colour of a metal", "method": {"name": "r²SCAN", "program": "dft", "known_error": "In our tests on 21 metals, its reflectance near 633 nm missed the measured one by 4 percentage points in the median, but by 19 to 28 in copper, TiN and AuAl₂, and in an earlier test by 38 in VN."}, "notes": ["The spectrum is that of independent particles, without local fields or spin–orbit coupling. The free electrons' damping isn't calculated, but taken as 0.1 eV. The transitions between bands are smeared by 0.1 eV, and their lifetimes, which would smooth peaks and dips, are left out.", "A reflectance is a flat surface's at normal incidence, and the colour is that of its mirror reflection in daylight. They and ε are means over polarisations. The film is free-standing and has that mean ε, and the sunlight is AM1.5G. The sphere is far smaller than the wavelength, and a value for a range is a mean over photon energy.", "r²SCAN puts the filled d bands of Ag too high, so any transitions from them begin too low, in a true metal by some tenths of an eV.", "The lowest plasmon is taken as the first energy at which ε₁ rises through zero with an ε₂ under 2, or under 5 if that zero is sharp. The strongest peak of energy loss can lie far higher. Over 8 eV ε₁ often grazes zero, so the plasmon can be many eV wide, and another zero could have counted. Its energy hasn't been tested against measurement."], "values": {"unscreened_plasma_energy_of_free_electrons_eV": 4.88, "least_unscreened_plasma_energy_over_polarisations_eV": 3.85, "polarisation_of_plasmon_and_onset": "along a", "lowest_plasmon_eV": 9.11, "interband_onset_eV": null, "reflectance_percent": {"450 nm": 61, "550 nm": 63, "633 nm": 71, "650 nm": 72}, "permittivity_at_633_nm": {"ε1": -12, "ε2": 11}, "interband_ε2": {"0.5 eV": 58, "0.75 eV": 42, "1 eV": 35, "1.25 eV": 33, "1.5 eV": 23, "2 eV": 10, "3 eV": 4.9, "5 eV": 4.9}, "plasmonic_quality_−ε1/ε2_at_633_nm": 1.1, "colour_CIELAB": {"L*": 84, "a*": 3, "b*": 3, "C*": 4}, "sunlight_absorbed_by_an_opaque_piece_percent": 31, "daylight_through_a_10_nm_film_percent": 35, "width_of_hyperbolic_range_eV": 0.0, "absorption_of_a_small_sphere_in_water_um2_per_um3": {"400 to 700 nm": 27, "700 to 1350 nm": 4.3}, "mean_interband_ε2_from_800_to_2500_nm": 37}, "structure": {"cell": {"a": 4.582, "b": 4.685, "c": 11.613}, "sites": [["Ba", "2a", 0, 0, 0], ["Ag", "2a", 0, 0, 0.3905], ["Ag", "2b", 0, 0.5, 0.2442], ["Zn", "2a", 0, 0, 0.6207], ["In", "2b", 0, 0.5, 0.748]], "relaxed_in": "r²SCAN", "starting_structure": "a calculated one from the Alexandria database"}, "ground_state": {"method": "r²SCAN", "program": "dft", "energy_above_hull_meV_per_atom": 54, "magnetic_order": "none"}, "notes_on_the_results": {"notes": ["The free electrons' plasma energy is 4.88 eV (5.6 along a, 5.1 along b and 3.8 along c). The plasmon is given for light polarised along a, where the crystal conducts best. With the transitions between bands, the lowest plasmon lies at 9.11 eV, where that polarisation's ε₁ rises through zero and ε₂, with the free electrons' part, is 1.3.", "For light polarised along a, the ε₂ of the transitions between bands is already over 1 at 0.3 eV, the lowest energy that is looked at, so no onset is given. A clear window, in which it stays under 1 just above the plasmon, is looked for only where the plasmon lies under 5 eV.", "At 633 nm, by axis, ε is −14 + 11i along a, −9.3 + 13i along b and −14 + 10i along c. Depending on the polarisation, it reflects 75% along a, 65% along b and 75% along c, a contrast of 11 points by the unrounded values.", "Between 0.5 and 5 eV, a small sphere of it in water absorbs with its most prominent peak at 3.48 eV, where its cross-section for each volume is 81 μm² per μm³ and ε is −3.0 + 3.1i for the polarisation that absorbs most. By 5 eV that cross-section has risen further, to 100. The sphere's plasmon needs ε₁ near −3.5 and a small ε₂.", "From 3.08 eV to 3.30 eV, ε₁ is negative for one polarisation and positive for another, and that is the widest of several such stretches. But to count as hyperbolic it has to be larger in size than ε₂ in both, and no such range is 0.05 eV wide. Within that stretch it comes nearest at 3.16 eV, where ε is −4.6 + 4.0i along a, −5.2 + 5.3i along b and 0.63 + 6.0i along c."]}, "run_times": {"this_property": ["r²SCAN single point with independent-particle optics (5 atoms, 480 k-points, 240-point k-mesh for the optics, 79 bands, k·p interpolation between the k-points): 46 s on 4 vCPUs (AMD EPYC)."]}}